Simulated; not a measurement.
{"formula": "RbNpSbO6", "space_group": "Imma", "property": "Bader charges", "method": {"name": "r²SCAN+U (U = 1 eV on Np), with Bader's analysis of the density", "program": "our DFT code", "known_error": "In our tests on over 100 crystals, our DFT code's and VASP's mean charges of an element differed by 0.01 e in the median, and by about 0.3 e at most, in perchlorates, where our DFT code's match a calculation with all the electrons."}, "notes": ["Sites are numbered by element in the order of the structure's list, and are given only where an element's atoms differ by 0.05 e or more.", "A Bader charge is not an oxidation state: in a salt it's usually smaller, and in an alloy it also counts how the atoms share the space.", "Our own script averages the atoms' charges, and gives any maximum of the density on a bond between two like atoms of a non-metal or metalloid to those atoms.", "The values leave out spin–orbit coupling.", "The remaining notes are on the crystal's structure and ground state.", "The ground state's moments on neptunium are the spins alone, without the orbital moments that spin–orbit coupling brings. The real moments on neptunium, and their order, may be quite different, or they may vanish.", "With spin–orbit coupling a gap in r²SCAN+U is usually too narrow, so it needn't be nearer the real one than the gap without.", "r²SCAN+U can choose the wrong magnetic order, or give one to a crystal that really has none."], "structure": {"cell": {"a": 7.287, "b": 7.807, "c": 10.688}, "sites": [["Rb", "4e", 0, 0.25, 0.6001], ["Np", "4a", 0, 0, 0], ["Sb", "4c", 0.25, 0.25, 0.25], ["O", "4e", 0, 0.25, 0.3165], ["O", "4e", 0, 0.25, 0.9297], ["O", "16j", 0.1982, 0.0678, 0.1248]], "relaxed_in": "r²SCAN+U (U = 1 eV on Np)", "starting_structure": "a calculated one from the Alexandria database"}, "values": {"mean_charges_e": {"Rb": 0.92, "Np": 2.9, "Sb": 3.12, "O": -1.16}, "charges_of_unlike_sites_e": {"O1": -1.28, "O2": -1.07, "O3": -1.15}, "mean_basin_volumes_Å3": {"Rb": 30.6, "Np": 14.0, "Sb": 8.9, "O": 16.1}}, "ground_state": {"method": "r²SCAN+U", "program": "our DFT code", "energy_above_hull_meV_per_atom": 0, "magnetic_order": "antiferromagnetic"}, "run_times": {"this_property": ["Our DFT code, r²SCAN+U single point with Bader charges (18 atoms, 5×5×5 k-mesh, spin-polarised): 39 s on 16 vCPUs (Intel Xeon)."]}}